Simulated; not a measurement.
{"formula": "K2MnCl2F2", "space_group": "I4/mmm", "property": "magnetocrystalline anisotropy and orbital moments", "method": {"name": "r²SCAN with spin–orbit coupling, in the projected form, by second variation", "program": "dft", "known_error": "On insulators with first-row d³ or high-spin d⁵ ions in our tests, it missed the measured anisotropy by up to 0.35 meV per magnetic atom. On eight of those in the DFT code, second variation missed by up to 0.13 meV, which was half of that crystal's measured value, and gave the wrong sign for one with a tiny anisotropy. r²SCAN has no unique form for spins that can tilt. On 60 random magnets with small cells, in the DFT code but with older PAW data and coarser k-meshes, the spin–orbit part in its multicollinear form, which we trust less, differed from the projected form's by a median of 21%, and had the other sign for 6. In the projected form, second variation came within 10% of self-consistent runs for 56 of the 58 of those that had both."}, "notes": ["In the calculated order, spins are opposed in all of the Mn–Mn pairs at 4.32 Å and in none at 6.11 Å. The real crystal's pattern can be another.", "Spin–orbit coupling is added to the collinear state by second variation. In r²SCAN the spin moments within atomic spheres are Mn ±4.24 μB. This calculation leaves out the U, so its moments and gap differ from the ground state's. Without spin–orbit coupling, and on a rough k-mesh, the gap is about 4.1 eV.", "The anisotropy is for 0 K, and includes the dipolar energy. We haven't tested the orbital moments against measurements.", "The remaining notes are on the crystal's structure and ground state.", "In our tests on five chlorides and bromides, the gap in r²SCAN with a U was up to 1.5 eV too narrow. We have tested no fluoride, whose gap may be several eV too narrow.", "r²SCAN+U can choose the wrong magnetic order, or give one to a crystal that really has none."], "caution": "Some of these results are doubtful; see the notes after them.", "values": {"anisotropy_constant_MJ_per_m3": -0.049, "anisotropy_energy_meV_per_magnetic_atom": -0.044, "easy_plane_at_right_angles_to": "c", "direction_is_clear_of_the_known_error": false, "orbital_moments_μB": {"spins along c": {"Mn": 0.002}, "spins along [110]": {"Mn": 0.003}}}, "structure": {"cell": {"a": 4.322, "c": 15.424}, "sites": [["K", "4e", 0, 0, 0.3717], ["Mn", "2a", 0, 0, 0], ["Cl", "4e", 0, 0, 0.163], ["F", "4c", 0, 0.5, 0]], "relaxed_in": "r²SCAN+U (U = 1.7 eV on Mn)", "starting_structure": "a calculated one from the Alexandria database"}, "ground_state": {"method": "r²SCAN+U", "program": "dft", "energy_above_hull_meV_per_atom": 0, "magnetic_order": "antiferromagnetic"}, "notes_on_the_results": {"notes": ["The spins come out lying in the plane at right angles to c. Along c they cost 0.044 meV per magnetic atom more, so K = −0.049 MJ/m³. K is less than semilocal functionals usually miss by in an insulator, so which direction is easier isn't settled. The order has less symmetry than the crystal, and this is for the domain whose spins are reversed by the shortest step along [1 −1 1] and kept by that along [111].", "In meV per magnetic atom, the energy along [110] less that along c is made of −0.066 from spin–orbit coupling in second variation and +0.022 from the dipolar fields between the atoms (without a sample's shape). Half the change in each element's spin–orbit energy is K +0.000, Mn −0.044, Cl −0.038, F +0.016. That splits what two elements cause together equally between them, and would add up to the first part if second order were exact.", "Orbital moments are means over a site's atoms, projected on orthogonalised (Löwdin) atomic orbitals, in second variation, and positive where parallel to the atom's spin.", "The dipolar part is summed over the spin density of the run without spin–orbit coupling. It leaves out each atom's field on itself, taking an atom to be all the points that lie nearest to it. With touching spheres as the atoms, it would be +0.034 meV per magnetic atom, in place of +0.022.", "In its projected form, r²SCAN sees the spin density only along the direction that is being tested, so a tilt of the spins away from that direction has no exchange field.", "The finest k-mesh has 288 points, with a smearing of 0.05 eV. The directions are compared by their free energies at that smearing. The PAW data and the cutoff, of 627 eV, are the defaults of the DFT code."]}, "run_times": {"this_property": ["r²SCAN single point (14 atoms, 36 k-points, spin-polarised): 10 s on 4 vCPUs (Intel Xeon).", "NumPy and SciPy, dipolar sum over the spin density: 7 s on 4 vCPUs (Intel Xeon).", "r²SCAN single point with force-theorem magnetic anisotropy, continued from the converged state, 2 runs (14 atoms, 36 k-points, spin-polarised): 46 s and 1.7 min (288-point k-mesh for the non-self-consistent bands) on 4 vCPUs (Intel Xeon).", "Together these used 11 vCPU-minutes."]}}